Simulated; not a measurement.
{"formula": "Ac2MnFeO6", "space_group": "Cmmm", "property": "electric field gradients and quadrupole couplings", "method": {"name": "r²SCAN+U (U = 1.7 eV on Mn and 2.5 eV on Fe)", "program": "dft", "known_error": "In our tests on 74 crystals, none a known magnet or with a U, 83 quadrupole couplings lay typically 10% from the measured ones, but small ones can be far off, and in four salts with nearly degenerate d orbitals Fe's Mössbauer splittings were mostly 1.6 to 3 times too large."}, "notes": ["The gradients are for atoms at rest. Vzz is the tensor's principal value of largest size. A coupling is the size of eQVzz/h, for the isotope's tabulated quadrupole moment Q (Stone, IAEA, INDC(NDS)-0833, 2021). A site's number counts its element's sites in the structure's order.", "We haven't compared a gradient at Ac with measurement, so the known error doesn't cover it.", "The gradients are those of the magnetic state, whose order, uneven filling of the orbitals or slight distortion can give a site a gradient or an asymmetry that the structure's symmetry forbids. Where it makes a site's atoms differ, the largest is given. An NQR line leaves out the hyperfine field of that order, which would split it.", "The values leave out spin–orbit coupling.", "The remaining notes are on the crystal's structure and ground state.", "In our tests on oxides, the gap in r²SCAN with a U missed measured ones by 0.5 eV on average, and was about as often too wide as too narrow.", "r²SCAN+U can choose the wrong magnetic order, or give one to a crystal that really has none.", "With a U, an order of the d orbitals can distort a crystal far more than it really does."], "caution": "Some of these results are doubtful; see the notes after them.", "structure": {"cell": {"a": 7.813, "b": 8.141, "c": 3.959}, "sites": [["Mn", "2a", 0, 0, 0], ["Fe", "2b", 0.5, 0, 0], ["Ac", "4f", 0.25, 0.25, 0.5], ["O", "2c", 0.5, 0, 0.5], ["O", "2d", 0, 0, 0.5], ["O", "4g", 0.243, 0, 0], ["O", "4i", 0, 0.2572, 0]], "relaxed_in": "r²SCAN+U (U = 1.7 eV on Mn and 2.5 eV on Fe)", "starting_structure": "a calculated one from the Alexandria database"}, "values": {"sites": {"Mn": {"Vzz_1e21_V_per_m2": 5.37, "asymmetry": 0.9, "Vzz_axis": "along a (towards a neighbouring O)", "isotope": "55Mn", "quadrupole_coupling_size_MHz": 42.9, "highest_NQR_line_MHz": 11.5}, "Fe": {"Vzz_1e21_V_per_m2": 4.49, "asymmetry": 0.54}, "Ac": {"Vzz_1e21_V_per_m2": 1.22, "asymmetry": 0.16}, "O1": {"Vzz_1e21_V_per_m2": 3.19, "asymmetry": 0.14, "isotope": "17O", "quadrupole_coupling_size_MHz": 1.97, "highest_NQR_line_MHz": 0.59}, "O2": {"Vzz_1e21_V_per_m2": 4.89, "asymmetry": 0.38, "isotope": "17O", "quadrupole_coupling_size_MHz": 3.03, "highest_NQR_line_MHz": 0.884}, "O3": {"Vzz_1e21_V_per_m2": 5.66, "asymmetry": 0.12, "isotope": "17O", "quadrupole_coupling_size_MHz": 3.5, "highest_NQR_line_MHz": 1.05}, "O4": {"Vzz_1e21_V_per_m2": 2.53, "asymmetry": 0.0, "isotope": "17O", "quadrupole_coupling_size_MHz": 1.57, "highest_NQR_line_MHz": 0.47}}}, "ground_state": {"method": "r²SCAN+U", "program": "dft", "energy_above_hull_meV_per_atom": 33, "magnetic_order": "antiferromagnetic"}, "notes_on_the_results": {"notes": ["By Löwdin's projections, Mn's d orbitals hold 5.06 electrons, and dxy + dx²−y² − (dxz + dyz)/2 − dz² is +0.38, with z along the axis of Vzz. These counts move charge from anions to cations, so they compare only between sites with like neighbours, and to about 0.03 electron. A positive imbalance makes Vzz more positive, but uneven p orbitals, which aren't counted, often outweigh it.", "Where the asymmetry is near 1, Vzz's sign and axis say little.", "The remaining notes are on the crystal's structure and ground state.", "The crystal's relaxation began in space group P4/mmm with 10 atoms in the primitive cell, and didn't keep that symmetry.", "Against the structure on which the magnetic orders were first compared, the lowest one's relaxation strains the crystal by up to 3.6% and shifts atoms by up to 0.10 Å.", "The electrons with a U may settle in several states, and this is the lowest that a search found in this cell."]}, "run_times": {"this_property": ["r²SCAN+U single point with electric field gradients (20 atoms, 192 k-points, spin-polarised): 33 s on 16 vCPUs (Intel Xeon).", "r²SCAN+U single point (20 atoms, 192 k-points, spin-polarised): 34 s on 16 vCPUs (Intel Xeon).", "Together these used 18 vCPU-minutes."]}}